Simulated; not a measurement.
{"formula": "BaPtGeSi2", "space_group": "I4mm", "property": "electric field gradients and quadrupole couplings", "method": {"name": "r²SCAN", "program": "dft", "known_error": "These runs use's own PAW data, which differ from the ground state's."}, "notes": ["The gradients are for atoms at rest. Vzz is the tensor's principal value of largest size. A coupling is the size of eQVzz/h, for the isotope's tabulated quadrupole moment Q (Stone, IAEA, INDC(NDS)-0833, 2021).", "Spin–orbit coupling is left out, which can move the gradients at and beside Pt. In our tests it moved some heavy elements' by next to nothing, and Bi's in Bi₂Se₃ by over half.", "We haven't compared a gradient at Pt with measurement, so the known error doesn't cover it."], "caution": "Some of these results are doubtful; see the notes after them.", "structure": {"cell": {"a": 4.462, "c": 10.275}, "sites": [["Ba", "2a", 0, 0, 0], ["Pt", "2a", 0, 0, 0.3436], ["Ge", "2a", 0, 0, 0.6052], ["Si", "4b", 0, 0.5, 0.246]], "relaxed_in": "r²SCAN", "starting_structure": "a calculated one from the Open Quantum Materials Database"}, "values": {"sites": {"Ba": {"Vzz_1e21_V_per_m2": 1.83, "asymmetry": 0.0, "isotope": "137Ba", "quadrupole_coupling_size_MHz": 10.4, "highest_NQR_line_MHz": 5.22}, "Pt": {"Vzz_1e21_V_per_m2": 2.87, "asymmetry": 0.0, "Vzz_axis": "along c (towards a neighbouring Ge)"}, "Ge": {"Vzz_1e21_V_per_m2": -4.66, "asymmetry": 0.0, "isotope": "73Ge", "quadrupole_coupling_size_MHz": 22.1, "highest_NQR_line_MHz": 3.68}, "Si": {"Vzz_1e21_V_per_m2": 5.1, "asymmetry": 0.2}}}, "ground_state": {"method": "r²SCAN", "program": "dft", "energy_above_hull_meV_per_atom": 49, "magnetic_order": "none"}, "notes_on_the_results": {"notes": ["At Pt, a coarser mesh of k-points changes the gradient by 11%.", "By Löwdin's projections in the DFT code, Pt's d orbitals hold 8.94 electrons, and dxy + dx²−y² − (dxz + dyz)/2 − dz² is −0.11, with z along the axis of Vzz. These counts move charge from anions to cations, so they compare only between sites with like neighbours, and to about 0.03 electron. A positive imbalance makes Vzz more positive, but uneven p orbitals, which aren't counted, often outweigh it.", "The gradient at Pt is what is left of large parts that cancel.", "At Ba, Ge and Si, a coarser mesh of k-points may change the gradient by up to a quarter, or by 0.04 × 10²¹ V/m² where it is small."]}, "run_times": {"this_property": ["r²SCAN single point with electric field gradients (5 atoms, 3,888 k-points): 44 s on 4 vCPUs (Intel Xeon).", "r²SCAN single point with electric field gradients on a coarser k-mesh as a check (5 atoms, 2,025 k-points): 40 s on 4 vCPUs (Intel Xeon).", "r²SCAN single point (5 atoms, 864 k-points): 16 s on 4 vCPUs (AMD EPYC).", "Together these used 6.7 vCPU-minutes."]}}